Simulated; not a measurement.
{"series": "The step along [010] between Al-ended (100) terraces, on the (201) faces of B2 crystals", "what_changes": "the crystal", "about": "These values are gathered from the members' own records, and the series may have further members that aren't given here. A pair of members is compared in the methods that have both. The methods disagree on it if two put it in opposite orders, each by more than any stated margin, and it's otherwise too close to tell if one is within that margin. Signs are counted likewise. A percentage is null where the mean size is within the margin. Agreement between methods doesn't show that they're right.", "quantities": [{"quantity": "the step's energy, in meV/Å, with its lowest ending and the chemical potentials midway", "methods_and_checks": ["Single points in VASP on PBEsol's structures, each stretched to the method's own bulk lattice, at 0 K and with no reconstruction. The slabs are about 18 Å thick, with 0.3 eV of smearing. The method missed our check against 13 measured step energies: r²SCAN+rVV10 was within 20% on Cu, Ag, Pt and Pb, but far off on TiN(111) and Nb(110). Its dipoles were 28% and 76% under two measured ones."], "members": [{"member": "NiAl", "note": "Of the first ending: A numerical check moves PBEsol's 75 meV by 8 meV, so the values may be off by about as much. The energy is negative in RPBE, by which the unreconstructed terrace may be unstable against forming steps.", "r²SCAN+rVV10": 36.7, "PBEsol": 26.2, "RPBE": -13.6, "LDA": 32.4}, {"member": "RuAl", "r²SCAN+rVV10": 354.5, "PBEsol": 326.7, "RPBE": 295.4, "LDA": 324.7}], "agreement": {"margin": 3.0, "all methods": {"on_each_member's_sign": {"agree": 1, "disagree": 1}, "on_each_pair's_order": {"agree": 1, "disagree": 0}}, "PBEsol against r²SCAN+rVV10": {"on_each_member's_sign": {"agree": 2, "disagree": 0}, "on_each_pair's_order": {"agree": 1, "disagree": 0}, "mean_difference": -19.2, "mean_absolute_difference_as_percent_of_the_mean_size": 9.8, "mean_absolute_difference_in_changes_between_members_as_percent_of_their_mean_size": 5.4}, "RPBE against r²SCAN+rVV10": {"on_each_member's_sign": {"agree": 1, "disagree": 1}, "on_each_pair's_order": {"agree": 1, "disagree": 0}, "mean_difference": -54.7, "mean_absolute_difference_as_percent_of_the_mean_size": 28.0, "mean_absolute_difference_in_changes_between_members_as_percent_of_their_mean_size": 2.8}, "LDA against r²SCAN+rVV10": {"on_each_member's_sign": {"agree": 2, "disagree": 0}, "on_each_pair's_order": {"agree": 1, "disagree": 0}, "mean_difference": -17.1, "mean_absolute_difference_as_percent_of_the_mean_size": 8.7, "mean_absolute_difference_in_changes_between_members_as_percent_of_their_mean_size": 8.0}}}, {"quantity": "the step's dipole, in debye for each period, with its lowest ending and the chemical potentials midway", "methods_and_checks": ["Single points in VASP on PBEsol's structures, each stretched to the method's own bulk lattice, at 0 K and with no reconstruction. The slabs are about 18 Å thick, with 0.3 eV of smearing. The method missed our check against 13 measured step energies: r²SCAN+rVV10 was within 20% on Cu, Ag, Pt and Pb, but far off on TiN(111) and Nb(110). Its dipoles were 28% and 76% under two measured ones."], "members": [{"member": "NiAl", "note": "Of the first ending: A numerical check moves PBEsol's 75 meV by 8 meV, so the values may be off by about as much. The energy is negative in RPBE, by which the unreconstructed terrace may be unstable against forming steps.", "r²SCAN+rVV10": -0.181, "PBEsol": -0.164, "RPBE": -0.165, "LDA": -0.168}, {"member": "RuAl", "r²SCAN+rVV10": -0.435, "PBEsol": -0.388, "RPBE": -0.405, "LDA": -0.385}], "agreement": {"margin": 0.02, "all methods": {"on_each_member's_sign": {"agree": 2, "disagree": 0}, "on_each_pair's_order": {"agree": 1, "disagree": 0}}, "PBEsol against r²SCAN+rVV10": {"on_each_member's_sign": {"agree": 2, "disagree": 0}, "on_each_pair's_order": {"agree": 1, "disagree": 0}, "mean_difference": 0.032, "mean_absolute_difference_as_percent_of_the_mean_size": 10.4, "mean_absolute_difference_in_changes_between_members_as_percent_of_their_mean_size": 11.8}, "RPBE against r²SCAN+rVV10": {"on_each_member's_sign": {"agree": 2, "disagree": 0}, "on_each_pair's_order": {"agree": 1, "disagree": 0}, "mean_difference": 0.023, "mean_absolute_difference_as_percent_of_the_mean_size": 7.5, "mean_absolute_difference_in_changes_between_members_as_percent_of_their_mean_size": 5.5}, "LDA against r²SCAN+rVV10": {"on_each_member's_sign": {"agree": 2, "disagree": 0}, "on_each_pair's_order": {"agree": 1, "disagree": 0}, "mean_difference": 0.0315, "mean_absolute_difference_as_percent_of_the_mean_size": 10.2, "mean_absolute_difference_in_changes_between_members_as_percent_of_their_mean_size": 14.6}}}]}